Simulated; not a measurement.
{"material": "amorphous Si₈₉B₁₁ oxynitride with 87% N", "family": "silicate glasses and oxynitrides", "design": {"base": "Si", "second": "B", "second_percent": 11, "third": null, "third_percent": 0, "fourth": null, "fourth_percent": 0, "nitrogen": 87}, "nominal_atomic_percent": {"B": 4.67, "N": 50.06, "O": 7.48, "Si": 37.79}, "method": "One cell of this glass, which learned potentials quenched from the melt and DFT then relaxed. One cell's values scatter about the glass's. Springs kept the hot anions from pairing. So fast a quench leaves more disorder than a real glass has, and the composition may really crystallise or unmix. VASP then calculated the cells in r²SCAN+rVV10 at one k-point, without spin. A cell counts as relaxed if no force is over 0.15 eV/Å. A learned potential proposes how the ions follow a strain or a field, and directions in which it slides are pinned. That can leave one cell's modulus a fifth too high. The moduli are Voigt's averages, an upper bound. Neighbours are counted within 1.32 times the cation's usual distance to its three nearest anions, and their means are over the cations. The mean bond length averages each kind of bond's median. The formation energy is from the elements' crystals and molecules, whose runs had their own cutoff and k-meshes, with no correction. The electrons' responses are plain r²SCAN's. The spectrum is of independent electrons on a finer mesh, with the empty bands raised by HSE06's shift. Tauc's line is fitted where α is 30,000 to 200,000 per cm, and no gap is given where it ends well below the cells' lowest transitions. The index is at 633 nm, from ε∞ in a finite field, with that spectrum's dispersion.", "check_against_measurements": {"summary": "Against measurements on dense films and bulk glasses of oxides and oxynitrides, this method's mean error, and its root-mean-square error in a change, were: density 1% low and 5% (45 cases); Young's modulus 18% low and 21% (29 cases); index 1% high and 3% (34 cases); dielectric constant κ 3% low and 37% (76 cases); Tauc gap 13% low and 23% (31 cases, and 1 with no value). Over amorphous materials of all sorts, they were 1% high and 2% for 50 bond lengths, and 1% high and 13% for 53 coordination numbers. No formation energy or thermal conductivity was compared.", "properties": {"density": {"bar": "met", "least_change_taken_as_resolved": "12%"}, "Young's modulus": {"bar": "missed, with an error in a change of 21% (23% among films), against a bar of 11% and 64% for predicting no change", "least_change_taken_as_resolved": "26%"}, "refractive index": {"bar": "missed, with an error in a change of 4.1% among films, against a bar of 3.5% and 19% for predicting no change", "least_change_taken_as_resolved": "7%"}, "dielectric constant κ": {"bar": "missed, with an error in a change of 37% (45% among films), against a bar of 15% and 90% for predicting no change", "least_change_taken_as_resolved": "57%"}, "Tauc gap": {"bar": "missed, with an error in a change of 23%, against a bar of 9% and 39% for predicting no change", "least_change_taken_as_resolved": "26%"}, "mean bond length": {"bar": "missed, with an error in a change of 2.7% among films, against a bar of 2% and 22% for predicting no change", "least_change_taken_as_resolved": "4%"}, "mean coordination number": {"bar": "missed, with an error in a change of 13% (15% among films), against a bar of 10% and 69% for predicting no change", "least_change_taken_as_resolved": "17%"}}}, "atoms_in_the_cell": {"B": 5, "N": 51, "O": 7, "Si": 38}, "density_g_per_cm3": 2.809, "youngs_modulus_gpa": 211.735, "mean_coordination": 3.884, "mean_bond_length_angstrom": 1.706, "formation_energy_ev_per_atom": -1.222, "static_dielectric_constant": 7.465, "refractive_index": 1.939, "tauc_gap_ev": 4.98, "bulk_modulus_gpa": 137.599, "shear_modulus_gpa": 85.134, "electronic_dielectric_constant": 3.662, "hse06_gap_between_levels_at_gamma_ev": 4.289, "failures": [], "structure_from_the_learned_potential": {"cubic_cell_side_angstrom": 10.492, "positions_angstrom": {"B": [[4.546, 5.754, 3.64], [1.37, 0.797, 0.262], [3.184, 0.529, 10.237], [1.462, 9.041, 9.641], [7.308, 6.418, 0.55]], "N": [[0.924, 3.733, 0.935], [9.574, 1.996, 4.306], [7.305, 5.923, 1.911], [2.515, 1.641, 0.411], [2.069, 7.762, 9.702], [4.966, 4.396, 3.557], [0.011, 1.15, 0.222], [4.694, 1.719, 2.723], [5.767, 2.463, 5.478], [6.909, 8.745, 2.529], [6.657, 7.647, 0.058], [3.222, 6.354, 4.008], [9.527, 3.238, 9.361], [6.318, 3.056, 1.326], [7.655, 0.426, 5.969], [10.471, 5.883, 10.071], [3.606, 9.144, 4.393], [7.623, 1.004, 2.814], [2.511, 1.222, 5.184], [8.937, 3.325, 1.604], [0.213, 9.408, 8.98], [1.008, 6.561, 7.362], [5.474, 6.845, 3.741], [8.412, 7.122, 4.173], [0.372, 1.411, 7.242], [8.758, 0.529, 8.577], [4.428, 6.347, 10.472], [0.34, 5.906, 2.768], [9.46, 9.02, 6.598], [0.269, 7.477, 4.892], [4.291, 0.507, 9.374], [3.149, 2.444, 7.567], [8.96, 9.517, 0.828], [8.244, 2.891, 6.942], [9.209, 5.288, 7.665], [5.005, 7.554, 6.282], [9.147, 9.747, 3.819], [2.495, 4.98, 9.104], [7.754, 5.225, 10.258], [6.715, 5.07, 5.873], [2.07, 10.085, 10.374], [9.672, 4.912, 5.314], [3.734, 3.849, 1.073], [4.161, 8.648, 1.454], [6.021, 1.616, 8.092], [2.29, 6.115, 1.216], [1.57, 9.384, 6.55], [6.234, 0.083, 0.574], [4.211, 10.274, 6.831], [6.592, 9.478, 8.142], [1.463, 3.961, 6.658]], "O": [[4.156, 5.001, 6.924], [2.511, 0.226, 2.708], [6.155, 6.158, 8.249], [2.302, 2.775, 3.009], [7.524, 3.729, 3.71], [4.555, 8.199, 8.785], [1.815, 8.228, 2.565]], "Si": [[1.756, 2.22, 6.492], [3.35, 5.103, 0.099], [0.633, 5.4, 1.123], [3.083, 9.235, 2.73], [6.2, 1.351, 1.85], [8.298, 9.824, 2.29], [1.344, 6.339, 9.043], [5.1, 8.912, 7.405], [3.248, 7.517, 0.469], [0.283, 10.184, 7.432], [4.316, 7.636, 4.71], [5.516, 5.907, 6.781], [9.311, 8.456, 4.823], [9.359, 2.124, 8.03], [8.56, 0.703, 4.514], [8.605, 2.613, 3.139], [8.04, 9.977, 7.341], [10.076, 2.783, 0.422], [8.294, 4.537, 6.409], [6.006, 0.337, 9.317], [2.93, 4.165, 7.619], [3.122, 1.488, 3.551], [9.154, 4.955, 9.319], [5.531, 7.059, 9.424], [5.968, 8.893, 1.119], [4.885, 3.377, 2.204], [4.338, 1.263, 7.819], [7.048, 7.121, 3.134], [2.939, 10.108, 5.71], [2.336, 2.955, 1.381], [9.844, 6.139, 4.175], [7.541, 4.28, 1.241], [9.585, 10.294, 10.036], [0.662, 7.937, 6.456], [6.845, 1.902, 6.58], [0.195, 5.12, 6.701], [6.183, 3.834, 4.699], [1.931, 6.632, 2.913]]}}, "structure_relaxed_by_dft": {"cubic_cell_side_angstrom": 10.481, "positions_angstrom": {"B": [[4.528, 5.742, 3.635], [1.367, 0.79, 0.271], [3.169, 0.535, 10.232], [1.467, 9.026, 9.631], [7.304, 6.422, 0.561]], "N": [[0.922, 3.741, 0.918], [9.59, 1.991, 4.294], [7.307, 5.924, 1.924], [2.504, 1.641, 0.421], [2.068, 7.748, 9.692], [4.952, 4.386, 3.561], [0.007, 1.145, 0.233], [4.692, 1.715, 2.731], [5.752, 2.453, 5.476], [6.897, 8.743, 2.547], [6.65, 7.645, 0.071], [3.2, 6.353, 3.997], [9.507, 3.238, 9.349], [6.313, 3.051, 1.328], [7.666, 0.429, 5.959], [10.456, 5.877, 10.041], [3.59, 9.136, 4.389], [7.623, 0.993, 2.802], [2.5, 1.224, 5.175], [8.933, 3.319, 1.608], [0.217, 9.395, 8.973], [1.011, 6.547, 7.346], [5.462, 6.832, 3.753], [8.401, 7.118, 4.182], [0.37, 1.414, 7.234], [8.767, 0.526, 8.563], [4.429, 6.333, 10.458], [0.317, 5.906, 2.745], [9.456, 9.006, 6.585], [0.282, 7.46, 4.877], [4.285, 0.538, 9.375], [3.151, 2.447, 7.543], [8.966, 9.481, 0.829], [8.241, 2.888, 6.927], [9.19, 5.292, 7.648], [4.983, 7.547, 6.284], [9.157, 9.734, 3.813], [2.491, 4.97, 9.088], [7.745, 5.227, 10.254], [6.706, 5.065, 5.864], [2.074, 10.063, 10.373], [9.66, 4.9, 5.299], [3.736, 3.837, 1.065], [4.153, 8.634, 1.46], [6.032, 1.6, 8.079], [2.288, 6.105, 1.212], [1.566, 9.378, 6.541], [6.229, 0.084, 0.578], [4.204, 10.267, 6.828], [6.592, 9.46, 8.129], [1.464, 3.961, 6.64]], "O": [[4.151, 5.0, 6.9], [2.496, 0.232, 2.704], [6.153, 6.158, 8.241], [2.299, 2.788, 3.009], [7.524, 3.711, 3.721], [4.553, 8.205, 8.794], [1.795, 8.226, 2.545]], "Si": [[1.75, 2.221, 6.477], [3.351, 5.091, 0.095], [0.623, 5.407, 1.106], [3.066, 9.228, 2.725], [6.193, 1.35, 1.852], [8.299, 9.804, 2.288], [1.346, 6.33, 9.028], [5.092, 8.905, 7.402], [3.247, 7.505, 0.467], [0.272, 10.174, 7.431], [4.294, 7.626, 4.708], [5.513, 5.909, 6.775], [9.314, 8.443, 4.816], [9.358, 2.127, 8.017], [8.582, 0.698, 4.517], [8.604, 2.601, 3.136], [8.034, 9.963, 7.333], [10.066, 2.78, 0.416], [8.284, 4.532, 6.394], [5.993, 0.332, 9.313], [2.928, 4.164, 7.604], [3.115, 1.492, 3.548], [9.132, 4.956, 9.299], [5.534, 7.057, 9.422], [5.957, 8.886, 1.133], [4.878, 3.373, 2.205], [4.342, 1.27, 7.81], [7.033, 7.116, 3.152], [2.934, 10.101, 5.706], [2.324, 2.962, 1.381], [9.828, 6.125, 4.162], [7.539, 4.28, 1.248], [9.585, 10.275, 10.03], [0.681, 7.923, 6.44], [6.842, 1.899, 6.568], [0.189, 5.116, 6.684], [6.169, 3.826, 4.697], [1.906, 6.631, 2.914]]}}, "run_times": ["melt and quench on the learned potential PET-MAD-S 1.6 (with VASP's single points, to correct its pressure), 6 runs (97 to 101 atoms): 4,628 to 10,215 s each on 4 vCPUs (AMD EPYC, Intel Xeon).", "r²SCAN+rVV10 relaxation in VASP, 6 runs (97 to 101 atoms): 220 to 420 s each on 16 vCPUs (AMD EPYC, Intel Xeon).", "r²SCAN response to a field in VASP, 4 runs (97 to 101 atoms): 523 to 797 s each on 16 vCPUs (AMD EPYC, Intel Xeon).", "r²SCAN+rVV10 force constants in VASP, 4 runs (97 to 101 atoms): 372 to 592 s each on 16 vCPUs (AMD EPYC, Intel Xeon).", "r²SCAN+rVV10 elastic constants in VASP, 6 runs (97 to 101 atoms): 273 to 778 s each on 16 vCPUs (AMD EPYC, Intel Xeon).", "HSE06 levels in VASP, 4 runs (97 to 101 atoms): 113 to 167 s each on 16 vCPUs (AMD EPYC, Intel Xeon).", "r²SCAN optical spectrum in VASP, 4 runs (97 to 101 atoms): 277 to 470 s each on 16 vCPUs (AMD EPYC, Intel Xeon)."]}